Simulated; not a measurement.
{"formula": "Sc5In", "space_group": "Cm", "property": "Bader charges", "method": {"name": "r²SCAN, with Bader's analysis of the density", "program": "our DFT code", "known_error": "In our tests on over 100 crystals, our DFT code's and VASP's mean charges of an element differed by 0.01 e in the median, and by about 0.3 e at most, in perchlorates, where our DFT code's match a calculation with all the electrons."}, "notes": ["A Bader charge is not an oxidation state: in a salt it's usually smaller, and in an alloy it also counts how the atoms share the space.", "Our own script averages the atoms' charges, and gives any maximum of the density on a bond between two like atoms of a non-metal or metalloid to those atoms.", "Electrons between the atoms, as in an electride, count as an atom's unless the density has a maximum there.", "The remaining notes are on the crystal's structure and ground state.", "r²SCAN can give a metal moments that are too large, or that the real one lacks, and can choose the wrong order."], "caution": "Some of these results are doubtful; see the notes after them.", "structure": {"cell": {"a": 11.817, "b": 3.284, "c": 7.677, "beta": 104.51}, "sites": [["Sc", "2a", 0, 0, 0], ["Sc", "2a", 0.0374, 0, 0.6124], ["Sc", "2a", 0.3172, 0, 0.6723], ["Sc", "2a", 0.3689, 0, 0.272], ["Sc", "2a", 0.6464, 0, 0.3375], ["In", "2a", 0.7153, 0, 0.9494]], "relaxed_in": "r²SCAN", "starting_structure": "a calculated one from the Alexandria database"}, "values": {"mean_charges_e": {"Sc": null, "In": -1.87}, "mean_basin_volumes_Å3": {"Sc": 20.6, "In": 37.1}, "electrons_outside_the_atoms_per_formula_unit": null}, "ground_state": {"method": "r²SCAN", "program": "our DFT code", "energy_above_hull_meV_per_atom": 74, "magnetic_order": "antiferromagnetic"}, "notes_on_the_results": {"notes": ["The density has maxima away from the nuclei, whose 0.55 electrons per formula unit belong to no atom.", "Some are so faint that a small change of the density could remove them. Sc has +0.48 e with them and about +0.37 without, so its charge is not settled.", "The basins leave out 3% of the cell, where the density is under 0.001 electrons per bohr³ or belongs to no atom.", "The remaining notes are on the crystal's structure and ground state.", "Another structure of this formula, one from Alexandria in space group Cmmm, lies 25 meV per atom below the crystal."]}, "run_times": {"this_property": ["Our DFT code, r²SCAN single point with Bader charges (12 atoms, 384 k-points, spin-polarised): 4.2 min on 16 vCPUs (Intel Xeon)."]}}